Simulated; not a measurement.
{"material": "amorphous La₀.₅Ta₀.₅O₁.₂₂N₀.₅₂ on 4H-SiC", "family": "amorphous insulators on GaN and silicon carbide", "design": {"channel": "4H-SiC", "host": "Ta", "guest": "La", "share": 0.5, "nitrogen": 0.3}, "what": "one cell of amorphous La₀.₅Ta₀.₅O₁.₂₂N₀.₅₂", "formula": "La17Ta17N18O41", "method": "Quenched from the melt with the learned potential PET-MAD, which also gave the vibrations, and relaxed with its cell in r²SCAN (our DFT code). The gap with vibrations is from one snapshot, so its difference from the gap at rest is noisy. A gap is at Γ. It passes over one filled level for every 20 anions, and up to as many empty ones that are spread over fewer than ten atoms. The optical permittivity is from r²SCAN in VASP.", "check_against_measurements": {"summary": "Barriers for holes were compared with 18 photoemission values from three groups, mostly of simple oxides on GaN. A change of insulator within one group's values was 0.63 eV off, against 1.03 eV for predicting no change, but among the metal oxides alone it was hardly better than predicting no change. Barriers for electrons failed the same check (1.6 eV off, no better than no change), and oxynitrides, the interface's own dipole and the other properties are unchecked.", "properties": {"barrier for holes": {"bar": "missed, with an error in a change of 0.63 eV, where 0.5 was allowed and predicting no change gives 1.03", "least_change_taken_as_resolved": "0.65 eV"}}, "failed": {"barrier for electrons": "an error in a change of 1.63 eV, against a bar of 0.50 and 1.60 for predicting no change"}}, "known_limit": "Against 12 measured cases on GaN and SiC, ten of this method's conduction edges were within about 0.8 eV, as often high as low. MgO's was about 3 eV too low, and that of an oxide of Al and Ti 1.5 eV too high. So a change in the barrier for electrons between insulators was no better than predicting none.", "caveats": ["By our own rule, a cell is partly crystallised if its cations' strongest Bragg peak is over half a perfect crystal's. Glassy ones have 0.15 to 0.4 of it, and some lie between.", "The hybrid's gaps of these glasses can miss those of real films by about 2 eV either way. Silica's is 9.9 eV against a measured 8.9 (Afanas'ev and Stesmans, 2000), and MgO's barriers on GaN are 2.3 eV for holes and 0.1 for electrons, against a measured 1.2 and 2.8 (Supardan and colleagues, 2019)."], "quench_ps": 14.4, "partly_crystallised": false, "density_g_cm3": 7.146, "optical_permittivity_zz": 4.794, "gap_ev": {"r2scan": 3.389, "hse06": 4.238, "dielectric_dependent_pbe0": 4.659, "dielectric_dependent_pbe0_with_vibrations": 4.358}, "cations": {"La": {"anions_around": 6.824, "median_bond_angstrom": 2.526}, "Ta": {"anions_around": 4.941, "median_bond_angstrom": 1.968}}, "largest_force_left_ev_angstrom": 0.022, "structure_from_learned_potential": {"lattice_angstrom": [[11.384, 0.0, 0.0], [0.0, 11.384, 0.0], [0.0, 0.0, 11.384]], "sites_fractional": [["La", 0.5722, 0.1601, 0.7391], ["O", 0.5588, 0.07, 0.2355], ["Ta", 0.8548, 0.3792, 0.1478], ["La", 0.3801, 0.9634, 0.2766], ["O", 0.7105, 0.436, 0.5084], ["La", 0.7791, 0.062, 0.2601], ["Ta", 0.6923, 0.8035, 0.4121], ["Ta", 0.0629, 0.9443, 0.195], ["N", 0.4536, 0.9818, 0.7199], ["La", 0.1021, 0.4715, 0.9682], ["N", 0.1107, 0.3315, 0.3544], ["O", 0.6857, 0.96, 0.6732], ["La", 0.8855, 0.2597, 0.7849], ["O", 0.2054, 0.9474, 0.111], ["N", 0.42, 0.8249, 0.1012], ["N", 0.2913, 0.4304, 0.824], ["O", 0.0779, 0.9671, 0.3565], ["Ta", 0.675, 0.5593, 0.6146], ["N", 0.482, 0.3655, 0.9897], ["O", 0.0606, 0.7724, 0.2204], ["La", 0.042, 0.9289, 0.7591], ["N", 0.8281, 0.7547, 0.3411], ["La", 0.0706, 0.4741, 0.6178], ["O", 0.7074, 0.967, 0.4406], ["O", 0.2993, 0.7864, 0.3418], ["Ta", 0.2645, 0.3462, 0.2905], ["Ta", 0.3404, 0.2925, 0.9226], ["O", 0.9469, 0.3146, 0.5623], ["Ta", 0.3366, 0.3662, 0.6655], ["Ta", 0.8133, 0.0319, 0.5764], ["O", 0.3796, 0.0264, 0.4826], ["La", 0.6394, 0.4848, 0.8986], ["O", 0.8746, 0.3718, 0.3234], ["La", 0.0881, 0.1512, 0.4848], ["O", 0.4782, 0.3011, 0.6001], ["O", 0.1596, 0.9811, 0.593], ["Ta", 0.6966, 0.8621, 0.914], ["Ta", 0.9099, 0.6679, 0.8038], ["O", 0.4633, 0.603, 0.2437], ["Ta", 0.7981, 0.2911, 0.4804], ["N", 0.9475, 0.3165, 0.0133], ["O", 0.9436, 0.0889, 0.6684], ["O", 0.6947, 0.2235, 0.37], ["O", 0.5191, 0.5937, 0.033], ["O", 0.9379, 0.6082, 0.9528], ["O", 0.6475, 0.0189, 0.9298], ["N", 0.3971, 0.7865, 0.6048], ["N", 0.6402, 0.7181, 0.5539], ["O", 0.9083, 0.9234, 0.1359], ["N", 0.9849, 0.5074, 0.1699], ["Ta", 0.0494, 0.1858, 0.0282], ["La", 0.879, 0.7071, 0.1318], ["O", 0.0112, 0.0953, 0.8967], ["O", 0.7764, 0.2274, 0.1457], ["Ta", 0.4569, 0.4597, 0.135], ["O", 0.2121, 0.6533, 0.9642], ["N", 0.5674, 0.7827, 0.8287], ["O", 0.0086, 0.4152, 0.792], ["O", 0.0284, 0.1178, 0.1797], ["O", 0.7413, 0.4797, 0.0913], ["N", 0.851, 0.8231, 0.8469], ["N", 0.7391, 0.1943, 0.6105], ["La", 0.28, 0.6624, 0.7793], ["O", 0.5473, 0.5183, 0.7034], ["O", 0.3667, 0.2214, 0.7727], ["O", 0.9053, 0.8877, 0.5699], ["O", 0.8845, 0.119, 0.4386], ["O", 0.5228, 0.3404, 0.2246], ["O", 0.4128, 0.1334, 0.9766], ["O", 0.3164, 0.1903, 0.2893], ["O", 0.1774, 0.567, 0.3409], ["O", 0.9698, 0.5693, 0.4587], ["La", 0.4991, 0.2239, 0.4035], ["Ta", 0.5421, 0.7291, 0.1397], ["O", 0.2042, 0.2954, 0.6037], ["O", 0.366, 0.4024, 0.4048], ["N", 0.6876, 0.7871, 0.0639], ["La", 0.3717, 0.63, 0.4402], ["N", 0.0543, 0.6845, 0.72], ["La", 0.5862, 0.1918, 0.0679], ["La", 0.0173, 0.7751, 0.4428], ["Ta", 0.5532, 0.8439, 0.6765], ["La", 0.2421, 0.6848, 0.1639], ["N", 0.7914, 0.5621, 0.7305], ["O", 0.2896, 0.5261, 0.608], ["N", 0.2908, 0.4454, 0.1482], ["N", 0.1934, 0.2626, 0.0039], ["La", 0.3726, 0.9454, 0.9319], ["O", 0.2453, 0.8795, 0.7847], ["O", 0.6894, 0.2876, 0.8599], ["Ta", 0.0291, 0.4799, 0.3291], ["Ta", 0.3246, 0.9399, 0.6165], ["O", 0.5689, 0.8002, 0.3014]]}, "structure_after_r2scan": {"lattice_angstrom": [[11.531, -0.047, 0.433], [-0.047, 11.118, -0.101], [0.433, -0.101, 11.519]], "sites_fractional": [["La", 0.5739, 0.179, 0.7422], ["O", 0.5485, 0.0752, 0.2415], ["Ta", 0.8501, 0.3793, 0.1515], ["La", 0.3715, 0.9707, 0.2958], ["O", 0.7115, 0.4243, 0.5161], ["La", 0.7678, 0.0605, 0.2597], ["Ta", 0.6737, 0.7816, 0.4044], ["Ta", 0.0593, 0.9499, 0.1897], ["N", 0.4615, 0.9884, 0.7232], ["La", 0.0882, 0.4705, 0.9599], ["N", 0.1047, 0.3286, 0.3569], ["O", 0.6972, 0.9417, 0.6638], ["La", 0.8922, 0.2519, 0.779], ["O", 0.17, 0.9587, 0.0658], ["N", 0.4094, 0.8349, 0.1105], ["N", 0.291, 0.4396, 0.8404], ["O", 0.1211, 0.9847, 0.3351], ["Ta", 0.678, 0.5567, 0.6175], ["N", 0.4989, 0.3703, 0.9808], ["O", 0.0654, 0.7773, 0.2286], ["La", 0.0437, 0.9312, 0.7515], ["N", 0.7721, 0.6849, 0.3201], ["La", 0.0742, 0.4775, 0.6087], ["O", 0.7404, 0.9374, 0.4308], ["O", 0.278, 0.7775, 0.3705], ["Ta", 0.2606, 0.3584, 0.2913], ["Ta", 0.3383, 0.3093, 0.9445], ["O", 0.9456, 0.32, 0.5586], ["Ta", 0.3287, 0.361, 0.6826], ["Ta", 0.8268, 0.0157, 0.5651], ["O", 0.3942, 0.0335, 0.4889], ["La", 0.6689, 0.4955, 0.9031], ["O", 0.8751, 0.3677, 0.3236], ["La", 0.0971, 0.1522, 0.4801], ["O", 0.4698, 0.3075, 0.6022], ["O", 0.1713, 0.9584, 0.5766], ["Ta", 0.6965, 0.868, 0.9115], ["Ta", 0.9126, 0.6685, 0.7998], ["O", 0.4446, 0.6084, 0.2359], ["Ta", 0.8016, 0.2787, 0.4862], ["N", 0.9392, 0.3135, 0.011], ["O", 0.9541, 0.085, 0.6516], ["O", 0.691, 0.2135, 0.3858], ["O", 0.5318, 0.6031, 0.0361], ["O", 0.9082, 0.5983, 0.9458], ["O", 0.6544, 0.0303, 0.9207], ["N", 0.3994, 0.7868, 0.61], ["N", 0.6217, 0.7083, 0.5541], ["O", 0.9005, 0.9133, 0.1643], ["N", 0.9861, 0.5072, 0.1677], ["Ta", 0.0375, 0.1791, 0.0218], ["La", 0.8699, 0.7015, 0.1361], ["O", 0.0, 0.0939, 0.8871], ["O", 0.7628, 0.2311, 0.1513], ["Ta", 0.4658, 0.4591, 0.1267], ["O", 0.2003, 0.6607, 0.9717], ["N", 0.5693, 0.7873, 0.8341], ["O", 0.0058, 0.4227, 0.7844], ["O", 0.0033, 0.1187, 0.1763], ["O", 0.744, 0.4859, 0.1039], ["N", 0.853, 0.8266, 0.8423], ["N", 0.7486, 0.18, 0.6155], ["La", 0.2754, 0.6656, 0.783], ["O", 0.5655, 0.5084, 0.726], ["O", 0.368, 0.2285, 0.792], ["O", 0.928, 0.8797, 0.5605], ["O", 0.8913, 0.1149, 0.4307], ["O", 0.5295, 0.3455, 0.2184], ["O", 0.4037, 0.143, 0.9948], ["O", 0.3076, 0.1958, 0.3066], ["O", 0.1859, 0.5402, 0.3139], ["O", 0.9919, 0.5858, 0.4518], ["La", 0.4941, 0.2362, 0.4012], ["Ta", 0.5354, 0.7434, 0.1437], ["O", 0.201, 0.288, 0.6201], ["O", 0.3635, 0.414, 0.3983], ["N", 0.6821, 0.8056, 0.0657], ["La", 0.3863, 0.631, 0.4427], ["N", 0.0662, 0.6865, 0.7236], ["La", 0.5874, 0.1904, 0.063], ["La", 0.08, 0.7915, 0.4446], ["Ta", 0.5576, 0.8446, 0.6833], ["La", 0.2418, 0.6751, 0.1603], ["N", 0.7995, 0.577, 0.7157], ["O", 0.2923, 0.5227, 0.6175], ["N", 0.303, 0.4199, 0.127], ["N", 0.1784, 0.2601, 0.9951], ["La", 0.3603, 0.9569, 0.9375], ["O", 0.2445, 0.8994, 0.7835], ["O", 0.7035, 0.2933, 0.8564], ["Ta", 0.0199, 0.4755, 0.3254], ["Ta", 0.334, 0.9416, 0.6251], ["O", 0.5423, 0.8044, 0.3124]]}, "run_times": ["r²SCAN and HSE06 on the channel's crystal in our DFT code (8 atoms): 8 s on 16 vCPUs (Intel Xeon).", "melt, quench and vibrations of the glass with PET-MAD, 6 runs (93 atoms): 2,244 to 2,349 s each on 4 vCPUs (AMD EPYC).", "r²SCAN relaxation of the glass in our DFT code, 6 runs (93 atoms): 164 to 508 s each on 16 vCPUs (AMD EPYC, Intel Xeon).", "levels of the glass in our DFT code, once with HSE06 and twice with dielectric-dependent PBE0, 6 runs (93 atoms): 208 to 1,402 s each on 16 vCPUs (AMD EPYC, Intel Xeon).", "melt and quench of the insulator on the channel with PET-MAD, 10 runs (266 atoms): 954 to 1,816 s each on 16 vCPUs (AMD EPYC).", "r²SCAN relaxation of the stack in our DFT code, 10 runs (362 atoms): 222 to 765 s each on 16 vCPUs (Intel Xeon)."]}